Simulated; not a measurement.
{"formula": "TmNi10Si2", "space_group": "P4/nmm", "property": "magnetic ground state among collinear orders", "method": {"name": "r²SCAN", "program": "our DFT code", "known_error": "On metals of V to Ni other than oxides and halides in our tests, it told rightly whether a magnet has a net moment or is an antiferromagnet in 82 of 96, made strong magnets' net moments 14% too large on average, and gave moments to 13 of 22 that have no magnetic order. Its competing phases and elements may have used any of our builds. Put on one zero, their energies agreed within 0.13 meV per atom in nine of ten, but about one magnetic run in fifty ended in another state."}, "notes": ["The moments are spins alone, and a site's is that within a sphere whose radius is about 0.4 of its atom's shortest bond.", "A label such as Ni1 counts that element's sites, in the structure's order.", "Moments that are too large can reverse the polarisation's sign, as they do in iron.", "Tm is calculated as trivalent, with its 4f electrons held in the core, so their moment and levels are left out. Its PAW file is pslibrary's, regenerated with an added f projector that was set by agreement with VASP.", "In our tests r²SCAN made most magnetic metals' net moments too large, a few by over half. A weak moment can be several times too large, and even a large one may not be real."], "caution": "Some of these results are doubtful; see the notes after them.", "values": {"magnetic_order_without_4f_moments": "ferromagnetic", "kind_of_order_is_decided_in_this_method": false, "net_moment_without_4f_moments_μB_per_formula_unit": 0.65, "magnetisation_without_4f_moments_T": 0.051, "site_moments_without_4f_moments_μB": {"Ni1": 0.06, "Ni3": 0.13}, "spin_polarisation_at_fermi_level_percent_without_4f_moments": -24, "list_of_orders": [{"order": "parallel spins", "energy_meV_per_magnetic_atom": -1.2}, {"order": "no moments", "energy_meV_per_magnetic_atom": 0}]}, "structure": {"origin_choice": 2, "cell": {"a": 8.059, "c": 4.624}, "sites": [["Tm", "2c", 0.25, 0.25, 0.2206], ["Ni", "4d", 0, 0, 0], ["Ni", "8i", 0.25, 0.0272, 0.7295], ["Ni", "8i", 0.25, 0.6026, 0.2391], ["Si", "4e", 0, 0, 0.5]], "relaxed_in": "r²SCAN", "starting_structure": "a measured one from the Crystallography Open Database"}, "ground_state": {"method": "r²SCAN", "program": "our DFT code", "energy_above_hull_meV_per_atom": 6}, "notes_on_the_results": {"notes": ["By their coarse meshes of k-points, the list's energies can be several meV off.", "The polarisation is averaged over about 0.1 eV, and is negative since it favours the minority spin.", "The magnetic order is undecided, since the lowest states are too close to rank with confidence. One of them has opposed spins and no net moment, and the values are for another. DFT often gives a metal weak moments, outside its 4f shells, that the real one lacks, so this one's may not be real. In the real crystal, ordered 4f spins can induce such weak moments, and set their order.", "No state is clearly lower than this one, of those found from 38 collinear starts. The list's distances and energies, per magnetic atom, are from rougher runs with fewer k-points, on the structure relaxed from parallel spins. With the full k-points, and relaxed only where that promised a gain, the best other state lies 0.1 meV per magnetic atom higher. One rougher run, whose opposed spins are slight within the atomic spheres, ended 0.9 meV per magnetic atom above parallel spins, and isn't counted among the other states. The atoms that count as magnetic here are 2/5 of the Ni."]}}